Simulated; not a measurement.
{"material": "amorphous Sc₀.₉Ta₀.₁O₁.₆ on 4H-SiC", "family": "amorphous insulators on GaN and silicon carbide", "design": {"channel": "4H-SiC", "host": "Sc", "guest": "Ta", "share": 0.1, "nitrogen": 0}, "what": "one cell of amorphous Sc₀.₉Ta₀.₁O₁.₆", "formula": "Sc36Ta4O64", "method": "Quenched from the melt with the learned potential PET-MAD, which also gave the vibrations, and relaxed with its cell in r²SCAN (our DFT code). The gap with vibrations is from one snapshot, so its difference from the gap at rest is noisy. A gap is at Γ. It passes over one filled level for every 20 anions, and up to as many empty ones that are spread over fewer than ten atoms. The number of empty levels that are passed over is 0 in r²SCAN, 0 in HSE06, and in dielectric-dependent PBE0 0 at rest and 1 in the snapshot. So those four gaps may not all end on the same level. With no empty level passed over in each, and the same filled ones, the gaps would be 4.12, 5.24, 5.87 and 5.36 eV. Our DFT code is version 0.2.0, and VASP is version 6.6.1, in our patched build r10. PET-MAD gives forces in two ways, as the gradient of its energy and by a quicker direct prediction, which needn't agree with it. This cell was quenched with the gradient, and the glasses in the method's own check against measurements with the direct forces. The optical permittivity is from r²SCAN in VASP.", "check_against_measurements": {"summary": "Barriers for holes were compared with 18 photoemission values from three groups, mostly of simple oxides on GaN. A change of insulator within one group's values was 0.63 eV off, against 1.03 eV for predicting no change, but among the metal oxides alone it was hardly better than predicting no change. Barriers for electrons failed the same check (1.6 eV off, no better than no change), and oxynitrides, the interface's own dipole and the other properties are unchecked.", "properties": {"barrier for holes": {"bar": "missed, with an error in a change of 0.63 eV, where 0.5 was allowed and predicting no change gives 1.03", "least_change_taken_as_resolved": "0.65 eV"}}, "failed": {"barrier for electrons": "an error in a change of 1.63 eV, against a bar of 0.50 and 1.60 for predicting no change"}}, "known_limit": "Against 12 measured cases on GaN and SiC, ten of this method's conduction edges were within about 0.8 eV, as often high as low. MgO's was about 3 eV too low, and that of an oxide of Al and Ti 1.5 eV too high. So a change in the barrier for electrons between insulators was no better than predicting none.", "caveats": ["By our own rule, a cell is partly crystallised if its cations' strongest Bragg peak is over half a perfect crystal's. Glassy ones have 0.15 to 0.4 of it, and some lie between.", "The hybrid's gaps of these glasses can miss those of real films by about 2 eV either way. Silica's is 9.9 eV against a measured 8.9 (Afanas'ev and Stesmans, 2000), and MgO's barriers on GaN are 2.3 eV for holes and 0.1 for electrons, against a measured 1.2 and 2.8 (Supardan and colleagues, 2019)."], "quench_ps": 13.8, "partly_crystallised": false, "density_g_cm3": 4.33, "optical_permittivity_zz": 4.249, "gap_ev": {"r2scan": 4.124, "hse06": 5.243, "dielectric_dependent_pbe0": 5.872, "dielectric_dependent_pbe0_with_vibrations": 5.519}, "cations": {"Sc": {"anions_around": 5.889, "median_bond_angstrom": 2.116}, "Ta": {"anions_around": 5.75, "median_bond_angstrom": 1.992}}, "largest_force_left_ev_angstrom": 0.056, "structure_from_learned_potential": {"lattice_angstrom": [[10.908, 0.0, 0.0], [0.0, 10.908, 0.0], [0.0, 0.0, 10.908]], "sites_fractional": [["Sc", 0.1374, 0.218, 0.7624], ["Sc", 0.0197, 0.4995, 0.2892], ["O", 0.2638, 0.0708, 0.4325], ["Ta", 0.6611, 0.2157, 0.3915], ["O", 0.0263, 0.1387, 0.3882], ["O", 0.0994, 0.6695, 0.254], ["O", 0.8222, 0.6916, 0.0912], ["Sc", 0.8952, 0.5573, 0.9985], ["O", 0.2613, 0.9391, 0.0137], ["Sc", 0.3058, 0.6493, 0.7484], ["Sc", 0.6663, 0.7371, 0.1584], ["O", 0.1035, 0.5361, 0.447], ["Sc", 0.1461, 0.3284, 0.0657], ["Sc", 0.7707, 0.6134, 0.4458], ["Sc", 0.2429, 0.9494, 0.6203], ["Sc", 0.4484, 0.234, 0.1567], ["O", 0.2163, 0.6506, 0.9049], ["O", 0.5554, 0.3622, 0.7047], ["O", 0.0667, 0.3243, 0.2542], ["O", 0.2997, 0.0835, 0.7346], ["O", 0.8337, 0.5068, 0.3045], ["Sc", 0.9515, 0.7916, 0.2217], ["Sc", 0.2154, 0.4392, 0.5685], ["O", 0.9279, 0.1508, 0.7764], ["Sc", 0.4424, 0.0083, 0.3948], ["O", 0.0364, 0.357, 0.8731], ["O", 0.8937, 0.588, 0.5849], ["Sc", 0.4189, 0.8772, 0.0903], ["Ta", 0.9123, 0.9746, 0.7448], ["O", 0.5189, 0.7214, 0.0025], ["O", 0.2695, 0.3348, 0.7137], ["O", 0.6868, 0.6307, 0.8075], ["O", 0.3824, 0.8973, 0.2639], ["O", 0.3107, 0.3684, 0.4225], ["Sc", 0.8235, 0.7074, 0.7143], ["O", 0.5422, 0.131, 0.2854], ["Sc", 0.4542, 0.4963, 0.4364], ["Sc", 0.2726, 0.7555, 0.313], ["O", 0.6275, 0.911, 0.0913], ["O", 0.7703, 0.2571, 0.2433], ["O", 0.4854, 0.7247, 0.7107], ["O", 0.4125, 0.6713, 0.4025], ["Sc", 0.7015, 0.425, 0.1858], ["Sc", 0.0616, 0.6938, 0.5362], ["O", 0.5895, 0.8977, 0.4101], ["O", 0.9584, 0.8298, 0.4181], ["O", 0.3412, 0.6886, 0.1418], ["Sc", 0.9427, 0.1831, 0.2286], ["O", 0.8037, 0.4043, 0.0319], ["O", 0.122, 0.9093, 0.2359], ["O", 0.3798, 0.5293, 0.6095], ["O", 0.2479, 0.2358, 0.9308], ["O", 0.1956, 0.8193, 0.4774], ["Sc", 0.2084, 0.2324, 0.3536], ["O", 0.2263, 0.8119, 0.7325], ["Sc", 0.0791, 0.9649, 0.0594], ["Sc", 0.4848, 0.0714, 0.6903], ["O", 0.2751, 0.2269, 0.1864], ["O", 0.7827, 0.2744, 0.523], ["O", 0.7182, 0.7672, 0.5676], ["Sc", 0.5573, 0.5497, 0.7057], ["O", 0.9788, 0.8155, 0.684], ["O", 0.7526, 0.139, 0.0197], ["Sc", 0.9552, 0.1708, 0.5552], ["O", 0.0348, 0.9548, 0.874], ["O", 0.7751, 0.8824, 0.8088], ["O", 0.5664, 0.1663, 0.5359], ["O", 0.4807, 0.1883, 0.8528], ["O", 0.5002, 0.9506, 0.8429], ["Sc", 0.3899, 0.3432, 0.8427], ["Sc", 0.8832, 0.2573, 0.9333], ["Sc", 0.526, 0.7703, 0.5236], ["Ta", 0.4452, 0.5532, 0.0535], ["O", 0.4282, 0.9369, 0.5748], ["O", 0.8453, 0.0162, 0.5852], ["O", 0.0431, 0.498, 0.0913], ["O", 0.0785, 0.0496, 0.6268], ["O", 0.766, 0.757, 0.3135], ["O", 0.8078, 0.3639, 0.7665], ["O", 0.2912, 0.4697, 0.0721], ["O", 0.4635, 0.0807, 0.059], ["O", 0.9464, 0.6188, 0.8346], ["Sc", 0.0942, 0.9619, 0.4013], ["Sc", 0.6078, 0.0749, 0.9336], ["Sc", 0.9849, 0.4664, 0.7259], ["Sc", 0.7746, 0.8999, 0.448], ["O", 0.047, 0.7783, 0.0382], ["O", 0.5834, 0.367, 0.3423], ["O", 0.9026, 0.9797, 0.1718], ["O", 0.5759, 0.5748, 0.1811], ["O", 0.518, 0.3833, 0.07], ["O", 0.0543, 0.3205, 0.6146], ["Sc", 0.7275, 0.0383, 0.1743], ["Sc", 0.1708, 0.6341, 0.0779], ["O", 0.6751, 0.1212, 0.755], ["O", 0.4413, 0.5253, 0.8724], ["Sc", 0.0831, 0.7673, 0.8478], ["Ta", 0.6962, 0.2712, 0.6792], ["Sc", 0.3354, 0.0739, 0.9173], ["Sc", 0.5945, 0.7893, 0.8481], ["O", 0.1365, 0.5783, 0.6765], ["O", 0.7646, 0.07, 0.3608], ["O", 0.017, 0.1805, 0.0584], ["O", 0.6097, 0.5616, 0.5214]]}, "structure_after_r2scan": {"lattice_angstrom": [[10.864, 0.08, 0.204], [0.08, 10.5, -0.071], [0.204, -0.071, 11.321]], "sites_fractional": [["Sc", 0.1294, 0.2199, 0.7657], ["Sc", 0.0252, 0.5068, 0.287], ["O", 0.2766, 0.0725, 0.438], ["Ta", 0.6704, 0.2056, 0.3822], ["O", 0.0482, 0.1295, 0.3929], ["O", 0.105, 0.6914, 0.2438], ["O", 0.8223, 0.6958, 0.1235], ["Sc", 0.9027, 0.5809, 0.009], ["O", 0.2559, 0.9286, 0.0123], ["Sc", 0.3069, 0.6549, 0.7459], ["Sc", 0.6656, 0.7483, 0.2219], ["O", 0.1341, 0.5589, 0.4313], ["Sc", 0.1453, 0.3168, 0.0868], ["Sc", 0.7812, 0.5959, 0.4585], ["Sc", 0.2431, 0.9565, 0.6154], ["Sc", 0.4512, 0.2199, 0.1482], ["O", 0.2106, 0.6424, 0.897], ["O", 0.5725, 0.3422, 0.6515], ["O", 0.0718, 0.3246, 0.2628], ["O", 0.2994, 0.097, 0.7235], ["O", 0.842, 0.4914, 0.3143], ["Sc", 0.9491, 0.8051, 0.2188], ["Sc", 0.2159, 0.4453, 0.577], ["O", 0.8803, 0.1751, 0.77], ["Sc", 0.4531, 0.9931, 0.3933], ["O", 0.0168, 0.356, 0.8667], ["O", 0.9028, 0.5926, 0.5852], ["Sc", 0.4073, 0.8727, 0.1069], ["Ta", 0.9012, 0.9879, 0.7441], ["O", 0.4822, 0.7267, 0.9887], ["O", 0.2449, 0.3599, 0.7379], ["O", 0.6834, 0.64, 0.8111], ["O", 0.339, 0.8824, 0.2794], ["O", 0.3171, 0.3606, 0.4405], ["Sc", 0.8179, 0.7142, 0.7157], ["O", 0.5491, 0.1235, 0.2711], ["Sc", 0.4728, 0.4673, 0.4683], ["Sc", 0.2794, 0.6972, 0.3369], ["O", 0.6005, 0.8924, 0.1323], ["O", 0.7691, 0.2397, 0.2254], ["O", 0.4857, 0.7161, 0.7142], ["O", 0.4315, 0.6411, 0.4117], ["Sc", 0.7094, 0.4256, 0.1898], ["Sc", 0.0611, 0.7082, 0.5365], ["O", 0.5925, 0.8586, 0.3861], ["O", 0.983, 0.8555, 0.4169], ["O", 0.3422, 0.6579, 0.156], ["Sc", 0.9478, 0.1354, 0.2405], ["O", 0.808, 0.421, 0.0352], ["O", 0.0805, 0.9766, 0.2129], ["O", 0.3837, 0.5202, 0.6254], ["O", 0.2208, 0.2123, 0.9356], ["O", 0.2107, 0.8115, 0.4822], ["Sc", 0.2132, 0.2372, 0.3571], ["O", 0.2292, 0.8289, 0.7402], ["Sc", 0.0717, 0.9771, 0.0386], ["Sc", 0.4815, 0.0922, 0.6695], ["O", 0.2786, 0.2235, 0.1922], ["O", 0.7911, 0.2661, 0.5097], ["O", 0.7208, 0.7777, 0.5739], ["Sc", 0.5677, 0.5304, 0.7207], ["O", 0.9761, 0.8242, 0.6835], ["O", 0.7335, 0.1416, 0.0], ["Sc", 0.971, 0.1697, 0.5454], ["O", 0.0208, 0.9746, 0.8678], ["O", 0.7672, 0.893, 0.8087], ["O", 0.561, 0.1343, 0.4978], ["O", 0.4622, 0.2134, 0.8515], ["O", 0.4931, 0.9638, 0.8216], ["Sc", 0.3454, 0.3563, 0.876], ["Sc", 0.8781, 0.2625, 0.9541], ["Sc", 0.5349, 0.7563, 0.5325], ["Ta", 0.4576, 0.5495, 0.0545], ["O", 0.4348, 0.9319, 0.5688], ["O", 0.8483, 0.025, 0.5861], ["O", 0.0515, 0.5006, 0.0972], ["O", 0.0752, 0.065, 0.6495], ["O", 0.8033, 0.743, 0.3413], ["O", 0.7907, 0.4091, 0.7471], ["O", 0.301, 0.4472, 0.0454], ["O", 0.46, 0.0683, 0.0415], ["O", 0.9395, 0.6305, 0.8382], ["Sc", 0.146, 0.9511, 0.3682], ["Sc", 0.5948, 0.0993, 0.9026], ["Sc", 0.9803, 0.4726, 0.7308], ["Sc", 0.7946, 0.8994, 0.4544], ["O", 0.041, 0.7774, 0.028], ["O", 0.6036, 0.3717, 0.3538], ["O", 0.872, 0.9705, 0.1472], ["O", 0.5883, 0.5878, 0.1675], ["O", 0.5327, 0.3779, 0.0935], ["O", 0.0545, 0.3291, 0.611], ["Sc", 0.707, 0.0465, 0.1525], ["Sc", 0.1755, 0.6419, 0.0708], ["O", 0.6553, 0.1211, 0.7325], ["O", 0.4666, 0.5055, 0.8818], ["Sc", 0.079, 0.7693, 0.8407], ["Ta", 0.727, 0.2703, 0.6702], ["Sc", 0.3331, 0.0553, 0.9001], ["Sc", 0.5773, 0.7925, 0.8478], ["O", 0.1339, 0.5967, 0.6713], ["O", 0.7829, 0.0591, 0.3513], ["O", 0.0034, 0.1816, 0.0679], ["O", 0.6191, 0.5633, 0.5403]]}, "run_times": ["r²SCAN and HSE06 on the channel's crystal in our DFT code (8 atoms): 8 s on 16 vCPUs (Intel Xeon).", "melt and quench of the insulator on the channel with PET-MAD, 10 runs (279 atoms): 641 to 1,990 s each on 16 vCPUs (AMD EPYC, Intel Xeon).", "r²SCAN relaxation of the stack in our DFT code, 10 runs (375 atoms): 210 to 721 s each on 16 vCPUs (Intel Xeon).", "melt, quench and vibrations of the glass with PET-MAD, on its energy's gradient, 6 runs (104 atoms): 2,960 to 3,583 s each on 4 vCPUs (AMD EPYC).", "r²SCAN relaxation of the glass in our DFT code, 6 runs (104 atoms): 109 to 654 s each on 16 vCPUs (AMD EPYC, Intel Xeon).", "levels of the glass in our DFT code, once with HSE06 and twice with dielectric-dependent PBE0, 6 runs (104 atoms): 210 to 414 s each on 16 vCPUs (AMD EPYC)."]}